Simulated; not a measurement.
{"formula": "AgIn3P2Te2", "space_group": "P-4m2", "property": "refractive index and optical absorption", "method": {"name": "r²SCAN+rVV10 by independent particles, moved to HSE06's gap, without excitons, local fields, phonons or spin–orbit coupling", "program": "dft", "known_error": "In our tests on 54 crystals with direct gaps over 1.2 eV, it missed the refractive index measured below the gap by 3% on average, while Abbe numbers were about a quarter too high, and absorption near the edge was often only half the measured."}, "notes": ["The onsets share the error of HSE06's gap. In our tests on 80 compounds of Cu or Ag, HSE06 missed the measured gap by 0.35 eV on average, and was usually too narrow.", "The remaining notes are on the crystal's structure and ground state.", "The ground state's two gaps alone don't show whether spin–orbit coupling has inverted the bands.", "r²SCAN+rVV10 puts Cu's and Ag's filled d levels too high, so such a compound's gap is typically 0.6 to 1.1 eV too narrow, and can close.", "With spin–orbit coupling a gap in r²SCAN+rVV10 is usually too narrow, unless the bands are inverted, so it needn't be nearer the real one than the gap without."], "caution": "Some of these results are doubtful; see the notes after them.", "values": {"refractive_index_at_long_wavelengths": 3.08, "electronic_permittivity": 9.51, "refractive_index_at_589_nm": 3.2, "refractive_index_at_589_nm_by_polarisation": {"across c": 3.04, "along c": 3.5}, "birefringence_at_long_wavelengths": 0.047, "birefringence_at_589_nm": 0.459, "abbe_number": null, "onset_of_direct_absorption_at_1_per_μm_eV": 0.78, "onset_above_band_gap_eV": 0.05, "onset_of_direct_absorption_at_10_per_μm_eV": 2.41, "direct_absorption_at_589_nm_per_μm": 9.0, "efficiency_of_an_ideal_solar_cell_0.5_μm_thick_by_direct_absorption_percent": 22.3}, "structure": {"cell": {"a": 4.299, "c": 12.637}, "sites": [["Ag", "1a", 0, 0, 0], ["In", "1d", 0, 0, 0.5], ["In", "2f", 0.5, 0.5, 0.2754], ["P", "2g", 0, 0.5, 0.3876], ["Te", "2g", 0, 0.5, 0.8642]], "relaxed_in": "r²SCAN+rVV10", "starting_structure": "a calculated one, made by putting other elements into a structure from the Materials Project or the Crystallography Open Database and relaxing it with the learned potential PET-OMat"}, "ground_state": {"method": "r²SCAN+rVV10", "program": "dft", "energy_above_hull_meV_per_atom": 25, "magnetic_order": "none"}, "notes_on_the_results": {"notes": ["Every transition is moved up by 0.40 eV, which makes the least direct gap 0.73 eV, as in HSE06. That is also its band gap.", "The transition across r²SCAN+rVV10's least direct gap, at Γ, is allowed: its Kane energy 2|p|²/m is 4.3 eV, as a mean over polarisations (6.5 across c and 0.00 along c). That is summed over the 2 transitions within about 0.03 eV of the lowest.", "Some polarisation reaches 1 per μm at 0.75 eV, and at 1.21 eV all of them do, a spread of 0.46 eV. By axis, it is first reached at 0.75 eV across c and 1.21 eV along c.", "Up to 8 eV, the mean ε₂, smoothed, has peaks of 13 at 4.5 eV and 13 at 5.3 eV.", "Light of 589 nm lies above the direct gap, so the index there is the real part of a complex one, which we haven't tested and which can change fast with the wavelength. The mean index rises by 0.2061 from 656 to 486 nm, for an Abbe number of 10.7, which doesn't count, since the crystal absorbs at or near those wavelengths.", "Sunlight (AM1.5G) offers 59.1 mA/cm² above the band gap of 0.73 eV, of which a film 500 nm thick on a mirror, with no reflection at its front, absorbs 54.0. With only the radiative loss of a perfect absorber with that gap, a film's efficiency would be 22.3%. That is as uncertain as the absorption near the edge.", "The shift exceeds the gap that it corrects, so the strength of the absorption near the edge is uncertain. If p, d or f levels of Te form a band edge, spin–orbit coupling mixes them, which can shrink the spread between polarisations.", "Spin–orbit coupling, which is left out, narrows the least direct gap by 0.16 eV, and may move the onsets by as much. The absorption at 589 nm could then be much stronger."]}, "run_times": {"this_property": ["HSE06 single point with band energies (8 atoms, 147 k-points, bands at 4 k-points): 2.9 min on 16 vCPUs (AMD EPYC).", "HSE06 single point (8 atoms, 147 k-points): 79 s on 16 vCPUs (Intel Xeon).", "r²SCAN+rVV10 single point with independent-particle optics, 2 runs (8 atoms, 128 k-points): 21 s (1 k-point for the optics, 11 empty bands) and 2.3 min (42 empty bands) on 4 vCPUs (AMD EPYC).", "Together these used 78 vCPU-minutes."]}}